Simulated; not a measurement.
{"formula": "Y2V3O9", "space_group": "P2_1", "property": "orbital make-up of the electronic states", "method": {"name": "r²SCAN+U (U = 1 eV on V), with Löwdin's projections of the states", "program": "our DFT code", "known_error": "In our tests on eleven compounds of Cr to Ni, VASP's U, which acts on other orbitals than our DFT code's, gave the d states 1 to 9 points more of the valence edge, in one made the lowest empty state another band's, and moved the d states' centre up by up to 0.4 eV and the anion's p down by up to 0.6 in the five where those were compared, while another choice of orbitals often changes a share by 10 to 60% of itself."}, "notes": ["Our DFT code projects the states on free atoms' orbitals, made orthogonal by Löwdin's method, and our own script averages over energy, so counts and shares are approximate.", "A shell's centre is the mean energy of the middle 80% of its filled states, over all its element's atoms, and its marks are the means around their 10% and 90% points. Its count includes its share of the bonds, so a formally empty shell has one too.", "What a shell has below the lowest energy that is counted, as in the 2s bands of N, O and F, is left out, so its count can be short.", "Energies are from the valence-band top, and states are counted down to −12 eV. A shell may have gaps between its marks, so its centre is a mean and needn't be a level. Weight in a distant band can pull a mark far out, and the centre too.", "The U lowers the filled states of the shell that it acts on and raises the empty ones, so these figures depend on its size.", "The shares of the highest filled and the lowest empty state are means over any states that are degenerate with them. Those within 0.3 eV can differ, since a flatter band nearby can outweigh that state.", "The rest of the states lies in shells that aren't named, such as most elements' outer s, or in no orbital, as between the atoms. Most metals' empty p shells aren't projected on, so their neighbours' counts and shares take in part of that weight.", "The d shell of Y is wide enough to take in part of the neighbours' states, so its weight in the filled states can be too high.", "The remaining notes are on the crystal's structure and ground state.", "r²SCAN+U can choose the wrong magnetic order, or give one to a crystal that really has none.", "A U can give moments to a compound with one d electron that really has none, as it does the metal SrVO₃, and VO₂, whose ions really pair.", "With a U, an order of the d orbitals can distort a crystal far more than it really does."], "caution": "The crystal's structure or ground state is in some doubt; see the notes after the results.", "structure": {"cell": {"a": 5.218, "b": 16.157, "c": 7.564, "beta": 90.01}, "sites": [["Y", "2a", 0.2268, 0, 0.0034], ["Y", "2a", 0.2452, 0.3288, 0.9977], ["Y", "2a", 0.258, 0.0311, 0.5042], ["Y", "2a", 0.2692, 0.7056, 0.5002], ["V", "2a", 0.2345, 0.1797, 0.2459], ["V", "2a", 0.2446, 0.8478, 0.2546], ["V", "2a", 0.2518, 0.5131, 0.7271], ["V", "2a", 0.2557, 0.1819, 0.7582], ["V", "2a", 0.2568, 0.8522, 0.7415], ["V", "2a", 0.2599, 0.518, 0.2268], ["O", "2a", 0.009, 0.7546, 0.7789], ["O", "2a", 0.0313, 0.7609, 0.2143], ["O", "2a", 0.0446, 0.4187, 0.1862], ["O", "2a", 0.0534, 0.0792, 0.2245], ["O", "2a", 0.0555, 0.4225, 0.8186], ["O", "2a", 0.0606, 0.0756, 0.7742], ["O", "2a", 0.1476, 0.1716, 0.506], ["O", "2a", 0.1812, 0.505, 0.5046], ["O", "2a", 0.187, 0.8495, 0.5012], ["O", "2a", 0.3054, 0.181, 0.9906], ["O", "2a", 0.3346, 0.5286, 0.0053], ["O", "2a", 0.3442, 0.8625, 0.003], ["O", "2a", 0.4274, 0.9541, 0.2759], ["O", "2a", 0.4358, 0.9531, 0.7222], ["O", "2a", 0.457, 0.6124, 0.3192], ["O", "2a", 0.4693, 0.2766, 0.7133], ["O", "2a", 0.4698, 0.6141, 0.6872], ["O", "2a", 0.4905, 0.2777, 0.2725]], "relaxed_in": "r²SCAN+U (U = 1 eV on V)", "starting_structure": "a calculated one from the Materials Project"}, "values": {"filled_shells": {"Y 4d": {"electrons_per_atom": 1.1, "centre_eV": -4.48, "lower_mark_eV": -6.1, "upper_mark_eV": -2.4}, "V 3d": {"electrons_per_atom": 2.9, "centre_eV": -3.91, "lower_mark_eV": -6.1, "upper_mark_eV": -0.3}, "O 2p": {"electrons_per_atom": 4.9, "centre_eV": -3.97, "lower_mark_eV": -6.0, "upper_mark_eV": -2.2}}, "shares_within_0.3_eV_of_the_valence_band_top_percent": {"V 3d": 67, "O 2p": 29, "Y 4d": 2, "the rest": 2}, "shares_within_0.3_eV_of_the_conduction_band_bottom_percent": {"V 3d": 77, "O 2p": 20, "Y 4d": 2, "the rest": 2}, "shares_of_the_highest_filled_state_percent": {"V 3d": 66, "O 2p": 30, "Y 4d": 2, "the rest": 2}, "shares_of_the_lowest_empty_state_percent": {"V 3d": 77, "O 2p": 20, "Y 4d": 2, "the rest": 2}, "other_spins_edge_below_the_valence_band_top_eV": 1.68, "other_spins_edge_above_the_conduction_band_bottom_eV": 0.54, "top_and_bottom_have_opposite_spins": false}, "ground_state": {"method": "r²SCAN+U", "program": "our DFT code", "energy_above_hull_meV_per_atom": 108, "magnetic_order": "ferromagnetic"}, "notes_on_the_results": {"notes": ["The remaining notes are on the crystal's structure and ground state.", "The crystal's relaxation began in space group P2_12_12_1 with 56 atoms in the primitive cell, and didn't keep that symmetry.", "The electrons with a U may settle in several states, and this is the lowest that a search found in this cell."]}, "run_times": {"this_property": ["Our DFT code, r²SCAN+U single point with density of states (56 atoms, 72 k-points, 352-point k-mesh for the density of states, spin-polarised): 24 min on 16 vCPUs (AMD EPYC)."]}}